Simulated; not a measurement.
{"film": "amorphous In–W oxide (In:W = 5:1)", "defect": "one added H", "series": "Added H atoms in amorphous In–W oxide (In:W = 5:1), from site to site", "method": "Plane-wave PAW DFT in our DFT code, at the one k-point (¼, ¼, ¼) and at the film's own fixed lattice. r²SCAN found the structures, with the middle of a smooth cutoff at 330 eV in the searches and then at 540 eV. HSE06, DD-PBE0 and HISS are single points at those structures, at 510 eV. DD-PBE0 has 1/ε∞ = 0.258 of exact exchange, by the film's calculated ε∞, and HISS is a double range-separated hybrid. An even number of electrons was relaxed without spin, and then tested for a lower magnetic state in r²SCAN, but in the hybrids' single points only at saddles with a narrow gap, and where W has about a fifth or more of r²SCAN's highest filled level. \"HSE06, relaxed\" is no single point, but has each structure converged again in HSE06. At each charge DFT relaxed starting structures about the site, and for a full shell that stayed there a learned potential proposed more. The lowest form at the site was taken, which needn't be the lowest in the cell. Where hops were searched, it then settled, step by step, into any lower minimum that it reaches with its electrons kept, either over less than 0.2 eV or, if that minimum is no hop away, by a way no higher than its lowest hop. Values are for the settled form unless they say otherwise. No search was made for single electrons on one or two W ions, which r²SCAN may not hold. H was searched throughout one sphere, of radius 3.5 Å about an O, so its forms lie at different places. At +1 it's a hydroxyl. At −1 it was searched as H⁻ on metal, and separately as a hydroxyl beside two electrons that metals trap within 4.2 Å of the H, and a level takes the lower of those in each method unless it says otherwise. That second search mostly began by drawing two metals together as the O between them made way, or by making room for a lone pair on any Sn, Sb or Ge. It had no learned potential, hops or settling, so how fast its form arises is unknown, and charge 0 wasn't started from it. A hop moves an O or H by over 1.5 Å to another site, or changes what an H is bonded to. It keeps any trapped electrons at every minimum and saddle on its way, and in r²SCAN has a barrier back of at least 0.15 eV. Its barrier is r²SCAN's highest saddle over the start, with no zero-point energy or correction for images. Where it has several, those within 0.1 eV of that one were tested too, and some lower ones, as where its prefactor is large. Its rate adds the waiting time over any of them that lengthens the wait by a quarter or more in some method. An untested one may still be the slowest. A rate is along that one way, and counts no time in any minimum but the start. A hop's end may fall further. A single hop may be undone, so these aren't the activation energies of diffusion. Climbing-image nudged elastic bands (NEBs) ran towards the likeliest neighbouring minima. A saddle was sought at each hump, and any that converged was relaxed down both sides, until saddles, or NEBs with no hump, joined the two ends, or a few rounds had run. The lowest hops found are given, with each sort of end in turn. Rates are from harmonic transition-state theory with quantum modes and no thermal expansion, times Skodje and Truhlar's tunnelling factor for a parabolic barrier. A prefactor is one saddle's rate divided by exp(−barrier/kT), so it includes the zero-point energy, which the barrier leaves out. Every method's rate has r²SCAN's prefactor, in which any other mode within 15 cm⁻¹ of zero counts as 15. The modes are the whole cell's, at the lower cutoff. Structures and charges are r²SCAN's. A metal counts as bonded to O and to H within 2.65 and 2.45 Å for In and 2.55 and 2.25 Å for W. A bond to O is broken or made if it passes that by 0.15 Å on both sides. Coordinates are in Å from the O, the vacant site, the H or the middle of two H.", "film's_making": "The film is modelled by 6 cubic and periodic cells of 165 atoms, with no surface and no hydrogen of their own. They're fully oxidised (In at +3, W at +6), so no cation dopes them, and they have no carriers. A learned potential cooled each from a melt, at 30 K/ps from 1,900 to 700 K, at no pressure. Its cations began mixed at random, and cells so small can't show whether they would separate. r²SCAN relaxed the cells to zero pressure, though a cube keeps a shear stress, mostly of 1 to 2 GPa, and aged them: it put a vacancy (neutral, and +2) or a proton at each O, or a hydride beside each metal atom, relaxed, undid that and relaxed again, and kept forms that were over 0.04 eV lower with no O–O or metal–metal bond. A wider search can still find lower ones. A sputtered or ALD film isn't made so, and its structure may differ.", "known_errors": "A random sample of defects was repeated, across some tens of amorphous oxides of In or Sn with various other cations. At the same structures, 55 r²SCAN barriers differed in VASP by 0.04 eV (root mean square; 5% of their mean). Against the RPA at the same structures, 227 barriers differed by 14% of their mean in r²SCAN, 8% in HSE06, 7% in DD-PBE0 and 18% in HISS (root mean squares). On average r²SCAN's were 7% lower, and HISS's 7% higher. The following tests are of the same methods in amorphous In–Ga–Zn oxides, and not in this film. At 34 sites r²SCAN's search was repeated with twice the effort and another seed. Of their 50 lowest barriers, 37 stayed within 0.05 eV. The rest moved by a median of 24%, and three several-fold, mostly as the defect began in another form. At the full cutoff and with opposite finite differences, 12 hops' r²SCAN prefactors moved by 0.08 of a decade (root mean square; 20%), but the harmonic approximation itself wasn't tested. Converged again in cells eight times as large, in r²SCAN at the lower cutoff, 61 barriers moved by 0.10 eV (root mean square; 12% of their mean), and most where the defect rearranges the film widely. Nine more had saddles whose filled level lay over r²SCAN's conduction edge or within 0.3 eV of it, and at least four of those ionised. Even with their electrons kept at the defect, the nine fell by 25% on average (17% in HSE06 at those structures), and two by over 75%. ", "lab_check": "Nothing that this method gives for defects in this film has been checked against measurements. Against six measured amorphous oxides with Sn or Mg, HSE06's gaps were on average 31% too narrow, and HISS's and DD-PBE0's 12 and 15% off (root mean squares). What follows is of the same method in oxides of In, Ga and Zn alone. We found no measurement of single hops in a film, or of H⁻'s, so only H⁺'s long-range diffusion was tested. For H⁺ in crystalline In₂O₃, HSE06's diffusivity at 450 °C was 6 times the measured one, within our bar of 30 times, but its activation energy was 44% (0.21 eV) too high, which misses our bar of 25%. In amorphous InGaZnO₄, HSE06's diffusivity (a geometric mean of eight cells) was off from four measured ones by a factor of 12 (from the logarithms' root mean square), within the bar of 30, being about 12 times too low at 100 °C and 19 times too high at 400. Its activation energy was 54% (0.44 eV) over the slope through those four, which misses the bar of 25%, and the other methods' were 46 to 68% over. The search was widened after the first comparison, in which HSE06 had a factor of 14 and 61%. The four are from one study, by way of a later paper's figure, of films rich in H whose ratio we took to be 1:1:1, and don't lie on one line: deuterium's slope up to 200 °C is 0.89 eV, and H's from 300 °C is 1.29. In crystalline ZnO, where we set no bar as measured slopes disagree, HSE06's diffusivity at 300 °C was about 85 times two measured ones, which traps may lower. Models of films' anneals and transistors' drift that were built on like calculations have missed their tests against measurements.", "cell": {"atoms": "In50 W10 O105", "side_Å": 13.17, "film's_density_g/cm³": 6.73}, "site": "cell 6, site 156, an O that was chosen at random, apart from its cell's others", "charges": [{"charge": "+1", "start": {"hydrogen_is": "a hydroxyl", "hydrogen": [{"nearest_O_Å": 0.979, "next_O_Å": 1.88, "between_those_O_Å": 2.82, "nearest_O's_metals": "In at 2.20 Å (5 O), In at 2.22 Å (6 O), In at 2.48 Å (6 O)", "Bader_charge_e": 0.61}]}, "search": "18 relaxations at neighbouring places, 37 NEBs and 47 saddles", "hops": [{"hop": "the proton moves to another O", "saddles_on_the_way": 2, "H_moves_Å": [1.59], "film's_change": {"furthest_move": "O by 0.94 Å", "move_over_0.5_Å": "1 O", "bonds_broken": "1 In–O", "bonds_made": "1 In–O"}, "saddle": {"its_unstable_mode_moves_most": "H", "hydrogen": [{"nearest_O_Å": 1.183, "next_O_Å": 1.33, "between_those_O_Å": 2.42, "nearest_O's_metals": "In at 2.18 Å (5 O), In at 2.20 Å (5 O), In at 2.20 Å (6 O)", "Bader_charge_e": 0.61}], "atoms_within_3.5_Å_of_the_moving_H_xyz": "H 0.00 0.00 0.00; O -0.60 -0.40 -0.94; O 0.45 -0.25 1.23; In 0.07 -2.23 0.08; In -2.56 -0.15 0.01; O 0.74 2.47 -0.02; O 2.15 -1.63 -0.36; O -1.92 1.93 -0.45; In 2.55 -0.49 1.49; In -0.64 0.22 -3.04; W -0.61 2.94 -1.06; O -2.16 -2.26 0.60; In -0.04 0.54 3.26; O -0.07 2.15 -2.60", "imaginary_wavenumber_cm⁻¹": 1158}, "end": {"hydrogen_is": "a hydroxyl", "hydrogen": [{"nearest_O_Å": 0.978, "next_O_Å": 2.2, "between_those_O_Å": 2.78, "nearest_O's_metals": "In at 2.20 Å (5 O), In at 2.26 Å (6 O), In at 2.29 Å (5 O)", "Bader_charge_e": 0.6}]}, "end_over_the_start_eV": {"r²SCAN": 0.75, "HSE06": 0.85, "DD-PBE0": 0.86, "HISS": 0.97, "HSE06, relaxed": 0.84}, "barrier_eV": {"r²SCAN": 1.07, "HSE06": 1.19, "DD-PBE0": 1.2, "HISS": 1.38, "HSE06, relaxed": 1.18}, "barrier's_range_across_methods": {"eV": 0.31, "percent_of_their_mean": 26}, "zero-point_change_eV": -0.15, "rates": {"100 °C": {"prefactor_THz": 1000.0, "log10_of_the_rate_per_second": {"r²SCAN": 0.6, "HSE06": -1.0, "DD-PBE0": -1.2, "HISS": -3.6, "HSE06, relaxed": -1.0}, "range_in_decades": 4.2, "H's_rate_over_D's": 5.6}, "250 °C": {"prefactor_THz": 210.0, "log10_of_the_rate_per_second": {"r²SCAN": 4.0, "HSE06": 2.9, "DD-PBE0": 2.7, "HISS": 1.0, "HSE06, relaxed": 2.9}, "range_in_decades": 3.0, "H's_rate_over_D's": 3.3}, "400 °C": {"prefactor_THz": 98.0, "log10_of_the_rate_per_second": {"r²SCAN": 6.0, "HSE06": 5.1, "DD-PBE0": 5.0, "HISS": 3.7, "HSE06, relaxed": 5.1}, "range_in_decades": 2.3, "H's_rate_over_D's": 2.5}}}, {"hop": "the proton moves to another O", "saddles_on_the_way": 3, "at_the_highest": "H turns on its O", "H_moves_Å": [3.04], "film's_change": {"furthest_move": "O by 0.92 Å", "move_over_0.5_Å": "1 O", "bonds_broken": "1 In–O", "bonds_made": "1 In–O"}, "saddle": {"its_unstable_mode_moves_most": "H", "hydrogen": [{"nearest_O_Å": 0.957, "next_O_Å": 2.42, "between_those_O_Å": 2.99, "nearest_O's_metals": "In at 2.11 Å (5 O), In at 2.13 Å (6 O)", "Bader_charge_e": 0.52}], "atoms_within_3.5_Å_of_the_moving_H_xyz": "H 0.00 0.00 0.00; O 0.65 0.64 0.30; In 0.11 -1.86 -1.44; O 0.30 -2.31 0.66; O -0.75 -0.21 -2.37; In 0.07 1.14 2.29; In 2.64 -0.05 0.32; In -2.51 0.24 -1.32; O 2.14 -1.06 -1.58; O -2.10 -1.88 -0.65; O -1.25 -0.51 2.58; O 1.96 -0.34 2.48; In -1.81 -2.20 1.42; O 0.84 3.01 -1.23; O -1.81 2.34 -1.62", "imaginary_wavenumber_cm⁻¹": 555}, "end": {"hydrogen_is": "a hydroxyl", "hydrogen": [{"nearest_O_Å": 0.99, "next_O_Å": 1.75, "between_those_O_Å": 2.55, "nearest_O's_metals": "W at 2.14 Å (5 O), In at 2.22 Å (5 O), In at 2.34 Å (6 O)", "Bader_charge_e": 0.61}]}, "end_over_the_start_eV": {"r²SCAN": 0.81, "HSE06": 0.85, "DD-PBE0": 0.85, "HISS": 0.96, "HSE06, relaxed": 0.85}, "barrier_eV": {"r²SCAN": 1.19, "HSE06": 1.21, "DD-PBE0": 1.21, "HISS": 1.27, "HSE06, relaxed": 1.2}, "barrier's_range_across_methods": {"eV": 0.09, "percent_of_their_mean": 7}, "zero-point_change_eV": -0.04, "rates": {"100 °C": {"prefactor_THz": 46.0, "log10_of_the_rate_per_second": {"r²SCAN": -2.3, "HSE06": -2.7, "DD-PBE0": -2.7, "HISS": -3.5, "HSE06, relaxed": -2.5}, "range_in_decades": 1.2, "H's_rate_over_D's": 1.6}, "250 °C": {"prefactor_THz": 40.0, "log10_of_the_rate_per_second": {"r²SCAN": 2.2, "HSE06": 2.0, "DD-PBE0": 1.9, "HISS": 1.3, "HSE06, relaxed": 2.1}, "range_in_decades": 0.9, "H's_rate_over_D's": 1.4}, "400 °C": {"prefactor_THz": 38.0, "log10_of_the_rate_per_second": {"r²SCAN": 4.7, "HSE06": 4.5, "DD-PBE0": 4.5, "HISS": 4.0, "HSE06, relaxed": 4.6}, "range_in_decades": 0.7, "H's_rate_over_D's": 1.4}}}, {"hop": "the proton moves to another O", "saddles_on_the_way": 2, "H_moves_Å": [1.56], "film's_change": {"furthest_move": "O by 0.93 Å", "move_over_0.5_Å": "3 O", "bonds_broken": "2 In–O", "bonds_made": "1 In–O"}, "saddle": {"its_unstable_mode_moves_most": "H", "hydrogen": [{"nearest_O_Å": 1.221, "next_O_Å": 1.26, "between_those_O_Å": 2.44, "nearest_O's_metals": "In at 2.12 Å (6 O), In at 2.23 Å (6 O), In at 2.48 Å (6 O), In at 2.52 Å (6 O)", "Bader_charge_e": 0.59}], "atoms_within_3.5_Å_of_the_moving_H_xyz": "H 0.00 0.00 0.00; O 0.40 0.89 0.73; O -0.31 -1.17 -0.35; In -1.01 -0.94 1.63; O -0.09 1.21 -2.08; In 1.68 -1.75 -0.37; In 1.51 1.75 -0.86; O -2.23 0.79 1.25; O 2.58 -0.07 -1.22; In -1.02 2.51 1.29; O 1.00 -2.20 1.84; O -0.30 0.10 3.32", "imaginary_wavenumber_cm⁻¹": 1169}, "end": {"hydrogen_is": "a hydroxyl", "hydrogen": [{"nearest_O_Å": 0.98, "next_O_Å": 1.97, "between_those_O_Å": 2.67, "nearest_O's_metals": "In at 2.17 Å (6 O), In at 2.32 Å (6 O), In at 2.39 Å (6 O)", "Bader_charge_e": 0.59}]}, "end_over_the_start_eV": {"r²SCAN": 0.91, "HSE06": 1.0, "DD-PBE0": 1.01, "HISS": 1.13, "HSE06, relaxed": 1.0}, "barrier_eV": {"r²SCAN": 1.41, "HSE06": 1.5, "DD-PBE0": 1.51, "HISS": 1.68, "HSE06, relaxed": 1.48}, "barrier's_range_across_methods": {"eV": 0.27, "percent_of_their_mean": 18}, "zero-point_change_eV": -0.15, "rates": {"100 °C": {"prefactor_THz": 6100.0, "log10_of_the_rate_per_second": {"r²SCAN": -3.2, "HSE06": -4.4, "DD-PBE0": -4.6, "HISS": -6.9, "HSE06, relaxed": -4.2}, "range_in_decades": 3.6, "H's_rate_over_D's": 6.3}, "250 °C": {"prefactor_THz": 1200.0, "log10_of_the_rate_per_second": {"r²SCAN": 1.5, "HSE06": 0.7, "DD-PBE0": 0.5, "HISS": -1.1, "HSE06, relaxed": 0.8}, "range_in_decades": 2.6, "H's_rate_over_D's": 3.3}, "400 °C": {"prefactor_THz": 540.0, "log10_of_the_rate_per_second": {"r²SCAN": 4.2, "HSE06": 3.5, "DD-PBE0": 3.4, "HISS": 2.2, "HSE06, relaxed": 3.7}, "range_in_decades": 2.0, "H's_rate_over_D's": 2.5}}}]}, {"charge": "−1", "start": {"hydrogen_is": "H on metal", "hydrogen": [{"nearest_O_Å": 2.748, "its_metals": "In at 1.87 Å (5 O), In at 1.91 Å (5 O)", "Bader_charge_e": -0.42}]}, "search": "22 relaxations at neighbouring places, 13 NEBs and 19 saddles", "ionising": "It can give electrons to the conduction band, as it becomes a hydroxyl. In r²SCAN the lowest such way found has its top 0.98 eV over the start. That is only an upper bound, and has no rate, since the band lies well over its true edge at this k-point.", "hops": [{"hop": "H moves among the metals", "saddles_on_the_way": 1, "H_moves_Å": [1.89], "film's_change": {"furthest_move": "O by 1.61 Å", "move_over_0.5_Å": "2 O and 1 In", "bonds_broken": "2 In–O", "bonds_made": "2 In–O"}, "saddle": {"its_unstable_mode_moves_most": "H", "hydrogen": [{"nearest_O_Å": 2.541, "its_metals": "In at 1.77 Å (4 O)", "Bader_charge_e": -0.37}], "atoms_within_3.5_Å_of_the_moving_H_xyz": "H 0.00 0.00 0.00; In -0.87 -1.12 1.06; O 0.60 2.40 0.57; O 1.00 -1.32 2.12; In 2.16 0.42 1.56; O 0.43 -1.37 -2.35; O -2.71 0.18 0.86; O 1.41 1.34 -2.11; O -1.52 2.02 -1.84; O -1.12 -2.92 -0.18; In -2.90 0.59 -1.13; W 1.73 -0.35 -2.92; O -2.38 -1.01 -2.31", "imaginary_wavenumber_cm⁻¹": 136}, "end": {"hydrogen_is": "H on metal", "hydrogen": [{"nearest_O_Å": 2.529, "its_metals": "In at 1.79 Å (4 O), In at 2.14 Å (5 O)", "Bader_charge_e": -0.39}]}, "end_over_the_start_eV": {"r²SCAN": 0.25, "HSE06": 0.09, "DD-PBE0": 0.09, "HISS": -0.04, "HSE06, relaxed": 0.1}, "barrier_eV": {"r²SCAN": 0.47, "HSE06": 0.42, "DD-PBE0": 0.42, "HISS": 0.41, "HSE06, relaxed": 0.41}, "barrier's_range_across_methods": {"eV": 0.06, "percent_of_their_mean": 14}, "zero-point_change_eV": -0.02, "rates": {"100 °C": {"prefactor_THz": 11.0, "log10_of_the_rate_per_second": {"r²SCAN": 6.7, "HSE06": 7.4, "DD-PBE0": 7.4, "HISS": 7.5, "HSE06, relaxed": 7.5}, "range_in_decades": 0.8, "H's_rate_over_D's": 1.2}, "250 °C": {"prefactor_THz": 11.0, "log10_of_the_rate_per_second": {"r²SCAN": 8.5, "HSE06": 9.0, "DD-PBE0": 9.0, "HISS": 9.1, "HSE06, relaxed": 9.1}, "range_in_decades": 0.6, "H's_rate_over_D's": 1.1}, "400 °C": {"prefactor_THz": 11.0, "log10_of_the_rate_per_second": {"r²SCAN": 9.5, "HSE06": 9.9, "DD-PBE0": 9.9, "HISS": 10.0, "HSE06, relaxed": 10.0}, "range_in_decades": 0.5, "H's_rate_over_D's": 1.1}}}, {"hop": "from H on metal to a hydroxyl", "saddles_on_the_way": 1, "H_moves_Å": [2.21], "film's_change": {"furthest_move": "In by 0.42 Å"}, "saddle": {"its_unstable_mode_moves_most": "H", "hydrogen": [{"nearest_O_Å": 1.465, "its_metals": "In at 1.96 Å (5 O), In at 2.10 Å (4 O)", "Bader_charge_e": 0.0}], "atoms_within_3.5_Å_of_the_moving_H_xyz": "H 0.00 0.00 0.00; O -1.45 0.16 0.07; In -0.49 -1.69 0.86; In 2.01 0.13 0.60; O 0.92 2.10 -0.04; O -1.28 -0.41 2.74; In -2.62 0.27 -1.63; In -2.15 1.35 1.83; O 1.69 0.95 2.52; O -1.24 1.70 -2.45; O 1.68 1.00 -2.68; In -0.69 3.16 -0.89; O 0.64 -1.66 -2.86; O -0.80 -3.26 -0.64; O 0.91 -2.50 2.23", "imaginary_wavenumber_cm⁻¹": 1359}, "end": {"hydrogen_is": "a hydroxyl", "hydrogen": [{"nearest_O_Å": 0.984, "next_O_Å": 1.95, "between_those_O_Å": 2.88, "nearest_O's_metals": "In at 2.12 Å (5 O), In at 2.33 Å (6 O), In at 2.41 Å (5 O)", "Bader_charge_e": 0.6}], "trapped_electrons": {"of_the_highest_filled_level": "In with 4 O has 19% (and gains 0.58 e), In with 5 O has 18% (and gains 0.52 e)", "closest_of_those_metals": "In–In at 2.86 Å, against 3.68 in the perfect film"}}, "end_over_the_start_eV": {"r²SCAN": -0.21, "HSE06": -0.26, "DD-PBE0": -0.24, "HISS": -0.08, "HSE06, relaxed": -0.27}, "barrier_eV": {"r²SCAN": 1.28, "HSE06": 1.33, "DD-PBE0": 1.35, "HISS": 1.57, "HSE06, relaxed": 1.32}, "barrier's_range_across_methods": {"eV": 0.29, "percent_of_their_mean": 21}, "zero-point_change_eV": -0.08, "rates": {"100 °C": {"prefactor_THz": 1400.0, "log10_of_the_rate_per_second": {"r²SCAN": -2.2, "HSE06": -2.8, "DD-PBE0": -3.1, "HISS": -6.1, "HSE06, relaxed": -2.7}, "range_in_decades": 3.9, "H's_rate_over_D's": 4.8}, "250 °C": {"prefactor_THz": 380.0, "log10_of_the_rate_per_second": {"r²SCAN": 2.2, "HSE06": 1.8, "DD-PBE0": 1.6, "HISS": -0.6, "HSE06, relaxed": 1.8}, "range_in_decades": 2.8, "H's_rate_over_D's": 2.3}, "400 °C": {"prefactor_THz": 240.0, "log10_of_the_rate_per_second": {"r²SCAN": 4.8, "HSE06": 4.4, "DD-PBE0": 4.3, "HISS": 2.6, "HSE06, relaxed": 4.5}, "range_in_decades": 2.2, "H's_rate_over_D's": 1.8}}}]}], "note_on_the_runs": "A run of rough relaxations has up to four, with the time of all and the steps of the longest.", "run_times": ["rough r²SCAN relaxations of a search, in our DFT code, 11 runs (166 atoms): 275 to 1,071 s each on 4 vCPUs (AMD EPYC, Intel Xeon).", "rough r²SCAN bands, with their saddles and descents, in our DFT code, 50 runs (166 atoms): 310 to 8,342 s each on 4 vCPUs (AMD EPYC, Intel Xeon).", "r²SCAN saddle search and single point, in our DFT code, 6 runs (166 atoms): 355 to 917 s each on 8 vCPUs (AMD EPYC, Intel Xeon).", "single points in HSE06, DD-PBE0, HISS, with the search for lower states, in our DFT code, 10 runs (166 atoms): 48 to 86 s each on one H100.", "HSE06 saddle search and single point, in our DFT code, 5 runs (166 atoms): 39 to 52 s each on one H100.", "r²SCAN relaxation and single point, in our DFT code, 5 runs (166 atoms): 331 to 541 s each on 8 vCPUs (AMD EPYC, Intel Xeon).", "HSE06 relaxation and single point, in our DFT code, 5 runs (166 atoms): 25 to 29 s each on one H100.", "the whole cell's rough r²SCAN force constants, by finite differences, in our DFT code, 7 runs (166 atoms): 191 to 239 s each on one H100."]}